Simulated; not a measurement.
{"formula": "Rb3BiSe3", "space_group": "P2_13", "property": "relaxed structure and formation energy", "method": {"name": "r²SCAN+rVV10", "program": "dft"}, "notes": ["A learned potential took the relaxation's first steps, and DFT finished it. No distortion of lower symmetry was looked for, except any that an order of spins or orbitals brings, so the crystal may be unstable against one.", "The values with spin–orbit coupling rest on a further run, with no atom moved. All the others leave it out. In our tests on four compounds of Pb, formation energies lay 0.12 eV per atom below measured enthalpies on average without the coupling, and 0.03 below with it.", "The hull is built from a list of measured and predicted phases of these elements, in the same method. Most of those were relaxed by a learned potential and then loosely by DFT, which in a few left the potential's cell as it was.", "Without spin–orbit coupling, which lowers free atoms of Tl, Pb, Bi and Po, the cohesive energy is too high.", "A label such as Rb1 counts that element's sites, in the structure's order.", "The formation energy is relative to bcc Rb, rhombohedral Bi and trigonal Se.", "Our list of phases has no other structure of this formula, so none was compared.", "Without spin–orbit coupling, the gap in r²SCAN+rVV10 of a compound of Pb, Bi or Po can be far wider than the real one, as it is in PbTe and Bi₂Te₃.", "With spin–orbit coupling a gap in r²SCAN+rVV10 is usually too narrow, so it needn't be nearer the real one than the gap without."], "caution": "Some of these results are doubtful; see the notes after them.", "structure": {"cell": {"a": 10.08}, "sites": [["Rb", "4a", 0.07, 0.07, 0.07], ["Rb", "4a", 0.3141, 0.3141, 0.3141], ["Rb", "4a", 0.8239, 0.8239, 0.8239], ["Bi", "4a", 0.5343, 0.5343, 0.5343], ["Se", "12b", 0.0015, 0.2177, 0.3893]], "relaxed_in": "r²SCAN+rVV10", "before_relaxation": {"source": "a calculated one from the Materials Project", "space_group": "P2_13", "cell": {"a": 10.244}, "sites": [["Rb", "4a", 0.0721, 0.0721, 0.0721], ["Rb", "4a", 0.3128, 0.3128, 0.3128], ["Rb", "4a", 0.8208, 0.8208, 0.8208], ["Bi", "4a", 0.5311, 0.5311, 0.5311], ["Se", "12b", 0.0027, 0.2176, 0.3941]]}}, "values": {"formation_energy_eV_per_atom": -1.121, "energy_above_hull_meV_per_atom": 0, "cohesive_energy_eV_per_atom": 3.0, "band_gap_eV": 2.4, "gap_is_direct": true, "least_direct_gap_eV": 2.4, "density_g_per_cm3": 4.55, "volume_Å3_per_atom": 36.58, "magnetic_order": "none", "formation_energy_with_spin_orbit_eV_per_atom": -1.095, "band_gap_with_spin_orbit_eV": 2.07, "least_direct_gap_with_spin_orbit_eV": 2.09, "dimensions_of_bonding": 3, "is_polar": false, "nearest_neighbours_Å": {"Bi–Se": 2.67, "Rb–Se": 3.37}, "neighbours": {"Rb1": "6 Se (3 at 3.61 and 3 at 3.65 Å) [RbSe₆ octahedron, angles 83 to 105°]", "Rb2": "6 Se (3 at 3.38 and 3 at 3.55 Å) [RbSe₆ octahedron, angles 71 to 106°]", "Rb3": "6 Se (3 at 3.37 and 3 at 3.55 Å)", "Bi": "3 Se at 2.67 Å [BiSe₃ trigonal pyramid]", "Se": "1 Bi at 2.67 Å and 6 Rb at 3.37 to 3.65 Å"}, "shortest_distances_of_other_pairs_Å": {"Rb–Bi": 3.84, "Rb–Rb": 3.91}, "lowest_mixture_of_other_formulas": [{"formula": "RbBiSe2", "space_group": "R-3m", "share_of_atoms": 0.571, "formation_energy_eV_per_atom": -0.917, "structure_is_by_analogy": true}, {"formula": "Rb2Se", "space_group": "Pnma", "share_of_atoms": 0.429, "formation_energy_eV_per_atom": -1.264, "structure_is_by_analogy": true}], "energy_above_that_mixture_meV_per_atom": -55}, "notes_on_the_results": {"notes": ["The Rb₂Se in the mixture lies 3 meV per atom below a measured form, which is in space group Fm-3m (COD 1535077).", "The relaxed crystal is itself among the listed phases, one from the Materials Project, and the Materials Project or the COD lists a sample in its space group.", "No moments survive from a start with parallel spins.", "The band gap is direct, at a point near k = (0.35, 0, 0). Here k is in the reciprocal axes of the conventional cell.", "Its band edges weren't searched for again with spin–orbit coupling, so its gap with that may be too wide."], "on_the_method": {"known_error": "On compounds with a large volume per atom in our tests, it missed measured formation enthalpies by 0.06 eV per atom and volumes by 1.7% on average. Its competing phases and elements may have used any of our builds. Put on one zero, their energies agreed within 0.13 meV per atom in nine of ten, but about one magnetic run in fifty ended in another state."}}, "run_times": {"relaxation_and_ground_state": ["The learned potential PET-MAD, first guess at the structure, which DFT may not use (28 atoms): 20 s on 4 vCPUs (Intel Xeon).", "r²SCAN+rVV10 single point (28 atoms, 3×3×3 k-mesh, spin-polarised): 24 s on 16 vCPUs (AMD EPYC).", "r²SCAN+rVV10 single point (28 atoms, 2×2×2 k-mesh): 18 s on 4 vCPUs (AMD EPYC).", "r²SCAN+rVV10 relaxation, 2 runs (28 atoms): 21 s (54 k-points, 2 steps) and 31 s (3×3×3 k-mesh, 6 steps) on 16 vCPUs (AMD EPYC).", "r²SCAN+rVV10 single point with band energies, 3 runs (28 atoms, 3×3×3 k-mesh): from 25 s (bands at 14 k-points) to 36 s (bands at 19 k-points) on 16 vCPUs (AMD EPYC), summing to 89 s.", "r²SCAN+rVV10+SOC single point with band energies, 2 runs (28 atoms, 2×2×2 k-mesh, bands at 12 k-points): 69 to 72 s each on 16 vCPUs (AMD EPYC).", "Together these used 84 vCPU-minutes."]}}